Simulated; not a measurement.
{"formula": "AgBSe2", "space_group": "I-42d", "property": "surface energy and band edges", "of": {"face": "(1 0 1)", "terminations": ["Se, with B at 0.22 Å beneath it as cut", "Ag, with Se at 0.61 Å beneath it as cut"]}, "method": {"name": "r²SCAN on a slab, with HSE06 for the band edges that are marked so", "program": "dft", "known_error": "In our tests on ten faces, ionisation energies were on average 0.4 eV off in HSE06 and 0.8 in r²SCAN, and up to 1.1 and 1.7 too low (MgO), and seven faces' affinities 0.3 and 0.4 eV off on average, and up to 0.9 and 1.2; the surface energy is untested."}, "notes": ["The band edges are the crystal's own, and leave out the face's states in the gap, which either side may hold.", "The cut breaks 9.6 Ag–Se (2.66 Å) and 3.2 B–Se (2.09 Å) bonds per nm², for the two new faces together.", "The slab's two sides differ, so its energy and stress are their means, and any pair of numbers is in the order of the terminations.", "The slab is bare and stoichiometric. A learned potential (PET-OMat) chose its cut and starting positions, from which r²SCAN relaxed it, with its middle held. A reconstruction may have been missed.", "The remaining notes are on the crystal's structure and ground state.", "r²SCAN puts Cu's and Ag's filled d levels too high, so such a compound's gap is typically 0.6 to 1.1 eV too narrow, and can close."], "structure": {"cell": {"a": 5.79, "c": 9.119}, "sites": [["Ag", "4a", 0, 0, 0], ["B", "4b", 0, 0, 0.5], ["Se", "8d", 0.3302, 0.25, 0.125]], "relaxed_in": "r²SCAN", "starting_structure": "a calculated one from the Alexandria database", "slab": {"atoms": 40, "thickness_A": 24.4, "surface_cell": {"a": 5.79, "b": 6.13, "gamma": 118.2}}}, "values": {"mean_surface_energy_J_per_m2": 0.3, "ionisation_energy_eV": [5.62, 4.96], "electron_affinity_eV": [3.48, 2.82], "ionisation_energy_hse06_eV": [5.95, 5.23], "electron_affinity_hse06_eV": [3.33, 2.61], "empty_surface_states_below_conduction_bottom_eV": 0.28, "mean_tensile_surface_stress_averaged_over_directions_N_per_m": 0.5, "outer_atoms_move_out_from_slab_middle_A": [{"Se": -0.27}, {"Ag": -0.57}]}, "ground_state": {"method": "r²SCAN", "program": "dft", "energy_above_hull_meV_per_atom": 54, "magnetic_order": "none"}, "notes_on_the_results": {"notes": ["Relaxing forms new Ag–Ag bonds of 2.83 Å."]}, "run_times": {"this_property": ["The learned potential PET-OMat, first guess at the structure, which DFT may not use (8 atoms): 8 s on 4 vCPUs (AMD EPYC).", "The learned potential PET-OMat, screening and relaxations of candidate slabs, 3 runs (at most 128 atoms): from 92 s (1 face) to 7.2 min (13 faces) on 16 vCPUs, summing to 11 min.", "r²SCAN relaxation in a fixed cell, 6 runs (cell with vacuum): from 18 s (24 atoms, 9 k-points, 6 steps) to 91 s (72 atoms, 6 k-points, 11 steps) on 16 vCPUs (AMD EPYC), summing to 3.8 min.", "r²SCAN single point, 7 runs: from 9 s (8 atoms, 96 k-points) to 38 s (24 atoms, 16 k-points, cell with vacuum) on 4 vCPUs (AMD EPYC), summing to 2.4 min.", "r²SCAN single point, 6 runs (cell with vacuum): from 16 s (24 atoms, 16 k-points) to 47 s (72 atoms, 8 k-points) on 16 vCPUs (AMD EPYC), summing to 2.9 min.", "r²SCAN single point with band energies, 3 runs (cell with vacuum): from 50 s (40 atoms, 16 k-points, bands at 20 k-points) to 2.4 min (72 atoms, 8 k-points, bands at 18 k-points) on 16 vCPUs (AMD EPYC), summing to 4.2 min.", "r²SCAN single point with band energies (8 atoms, 75 k-points, bands at 1 k-point): 7 s on 4 vCPUs (AMD EPYC).", "HSE06 single point with band energies (8 atoms, 75 k-points, bands at 5 k-points): 26 s on 16 vCPUs (AMD EPYC).", "HSE06 single point, 3 runs (cell with vacuum): from 26 s (24 atoms, 4 k-points) to 1.8 min (48 atoms, 3 k-points) on 16 vCPUs (AMD EPYC), summing to 3.0 min.", "Together these used 7.0 vCPU-hours.", "These runs were for 3 cuts of its faces together."]}}